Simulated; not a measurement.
{"formula": "Rb4Au2BiP", "space_group": "Amm2", "property": "band gap", "method": {"name": "HSE06, without phonons or spin–orbit coupling, but for the values that name the coupling", "program": "dft", "known_error": "In our tests on 56 compounds of Tl, Pb or Bi, HSE06 without spin–orbit coupling missed the measured gap by 0.5 eV on average, and was usually too wide."}, "notes": ["The change that spin–orbit coupling makes to the gap is from HSE06 made self-consistent with it.", "In our tests on 16 gaps under 4 eV, HSE06 with the coupling was 0.2 eV narrower than measured on average, and it can be 1 eV narrower in an ionic crystal."], "structure": {"cell": {"a": 6.752, "b": 10.652, "c": 7.685}, "sites": [["Rb", "4d", 0, 0.1626, 0], ["Rb", "4e", 0.5, 0.1752, 0.328], ["Au", "4c", 0.2767, 0, 0.6936], ["Bi", "2a", 0, 0, 0.4313], ["P", "2b", 0.5, 0, 0.9335]], "relaxed_in": "r²SCAN+rVV10", "starting_structure": "a calculated one from the Open Quantum Materials Database"}, "values": {"band_gap_eV": 1.62, "gap_type": "direct", "valence_top_at": "Γ", "conduction_bottom_at": "Γ", "least_direct_gap_eV": 1.62, "band_gap_with_spin_orbit_eV": 1.46, "least_direct_gap_with_spin_orbit_eV": 1.46}, "ground_state": {"method": "r²SCAN+rVV10", "program": "dft", "energy_above_hull_meV_per_atom": 16, "band_gap_eV": 1.3, "band_gap_with_spin_orbit_eV": 1.15, "magnetic_order": "none"}, "run_times": {"this_property": ["HSE06 single point with band energies, 2 runs (8 atoms, bands at 2 k-points): 15 s (64 k-points) and 24 s (3×3×3 k-mesh) on 16 vCPUs.", "HSE06+SOC single point with band energies (8 atoms, 3×3×3 k-mesh, bands at 2 k-points): 1.9 min on 16 vCPUs (Intel Xeon).", "Together these used 40 vCPU-minutes."]}}